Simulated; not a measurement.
{"what": "The passage of one Co atom through monolayer h-BN with a six-atom hole (one ring) whose 6 rim atoms each carry one H.", "series": ["Metals through monolayer h-BN with a six-atom hole (one ring) whose 6 rim atoms each carry one H (the metal changes)", "Co through openings in monolayer h-BN (the opening changes)", "Co through sheets with a six-atom hole (one ring) whose 6 rim atoms each carry one H (the sheet changes)"], "method": "Plane-wave PAW DFT in our DFT code, with a smooth cutoff about 510 eV, Gaussian smearing of 0.01 eV, a dipole correction and a search for lower electronic states at each minimum and top. Structures, and every value that names no other method, are from r²SCAN+rVV10 on Γ alone, at its own lattice constant. The values of HSE06+rVV10, rev-vdW-DF2, RPBE are single points at those structures, and not their own minima or saddles. HSE06's rVV10 has our DFT code's own fitted damping. RPBE has no dispersion. The periodic cell is neutral, with one guest, and the sheet free-standing, with no substrate, metal film or field. Energies are static, with no zero-point or thermal terms, and with collinear spin and no spin–orbit coupling.", "search": "The learned potential PET-MAD-S 1.6 proposed the structures: it dropped the atom on up to ten spots of each face (or of one, where they're alike) and put it at 16 random places in the sheet, all within 3.5 Å of the defect's middle, and relaxed 1 way through, of which 1 had its minima relaxed in DFT. The minima and tops given here were then relaxed in r²SCAN+rVV10, with every atom free and the cell fixed, the tops by a climbing elastic band. The atom was also dropped into the widest channel, and straight over the potential's best landing, in r²SCAN+rVV10 itself. The path is the lowest over all those hops, which may be joined through copies by symmetry. Hops that looked far lower than the highest weren't climbed. No path was tried on which the atom stays behind in place of one of the sheet's, so a lower route may exist.", "lab_check": "The barriers are unchecked, as we found no measured one for a metal's passage through a known opening. Against related measurements, mostly on supported sheets or bulk crystals, r²SCAN+rVV10 missed two of our marks. Taking a top under the free atom's energy plus 0.3 eV as passable, it gave 4 of 5 reported outcomes (3 of them inferred with DFT's help), but not the only one that was blocked, Au at bilayer silica. For K on graphene it gave a binding 46% (0.46 eV) stronger, and a height just over 7% lower, than those on graphite, against marks of 25% and 7%. It met our marks on 6 bond lengths in graphene's holes (1.2% off on average; 4 are EXAFS fits of N-doped carbon powders) and on adatoms' sites and magnetism (5 of 6 right, but not Co's site).", "known_errors": "The search can miss a lower path or minimum. A second one, with other random starts and twice the effort, moved 5 of 58 random cases' barriers by over 0.1 eV: one down by 0.4 eV (53%), and four up by 8 to 14%. Another learned potential led DFT to a barrier over 0.1 eV lower in 2 of 27 (by 4 to 5%), and to such a deeper minimum in 1 of 28 (by 7% of its binding). Cells about twice as large moved 10 barriers by 0.05 eV on average (1.5% of their mean, but 45% of the smallest), and their binding energies by up to 7%, though the cases that depend most on the k-mesh weren't among them. In 4 cases VASP, on the same structures, differed by up to 0.02 eV in the barrier (at most 8%) and up to 0.13 eV in the binding energy (29% of that one).", "definitions": "A minimum counts if the guest has pulled none of the sheet's atoms from its place and lies within 4.3 Å of the defect's axis, or else only where no other was found. A landing is the lowest such one that an atom dropped from that side relaxed into, which can lie within the sheet, or at which the proposed paths stopped at over 0.5 Å from the middle on that side, if the way from there has the same top. A barrier is the path's top over that landing, so it leaves out the energy to get away again afterwards. The binding energy is the free atom's and the empty sheet's, less that of the deepest minimum that counts, which needn't lie on the path. A height is over the sheet's middle plane, as that lies about the atom. The solid metal is hcp Co.", "empty_sheet": {"cell": "B33N33H6", "unstrained_lattice_constant_A": 2.499, "faces_are_alike": true, "widest_straight_channel_radius_to_the_nuclei_A": 1.73, "buckling_A": 0.03, "cell_moment_muB": {"r²SCAN+rVV10": 0.0, "HSE06+rVV10": 0.0, "rev-vdW-DF2": 0.0, "RPBE": 0.0}, "highest_filled_and_lowest_empty_level_from_the_upper_vacuum_eV": {"r²SCAN+rVV10": [-6.09, -1.19], "HSE06+rVV10": [-6.64, -1.07]}, "about": "This is the lowest form that was found from starts near the plain cut. One whose atoms have hopped to other sites could be lower.", "largest_move_as_the_opening_relaxed_A": 0.18}, "free_atom_moment_muB": {"r²SCAN+rVV10": 3.0, "HSE06+rVV10": 3.0, "rev-vdW-DF2": 3.0, "RPBE": 3.0}, "outcome": "A negative barrier means that those single points put the top's structure under the landing's, so that they show no barrier at that structure. In r²SCAN+rVV10 the cell's moment is 3 μB at the upper landing and 1 at the top, so the barrier assumes that the spin changes freely on the way.", "energies": {"barrier_from_above_eV": {"r²SCAN+rVV10": 0.55, "HSE06+rVV10": 0.82, "rev-vdW-DF2": -0.11, "RPBE": 0.12}, "binding_energy_eV": {"r²SCAN+rVV10": 0.93, "HSE06+rVV10": 0.4, "rev-vdW-DF2": 0.73, "RPBE": 0.27}, "top_over_the_free_atom_eV": {"r²SCAN+rVV10": -0.38, "HSE06+rVV10": 0.43, "rev-vdW-DF2": -0.83, "RPBE": -0.14}, "deepest_minimum_over_the_solid_metal_eV": {"r²SCAN+rVV10": 3.96}, "top_over_the_solid_metal_eV": {"r²SCAN+rVV10": 4.51}, "deepest_minimum_over_an_adatom_on_the_perfect_sheet_eV": {"r²SCAN+rVV10": -0.18, "HSE06+rVV10": -0.13, "rev-vdW-DF2": -0.17, "RPBE": -0.26}, "top_over_an_adatom_on_the_perfect_sheet_eV": {"r²SCAN+rVV10": 0.38, "HSE06+rVV10": 0.69, "rev-vdW-DF2": -0.27, "RPBE": -0.14}}, "agreement": {"barrier_from_above": "The 4 functionals span 0.93 eV (169% of r²SCAN+rVV10's value), and differ in sign.", "binding_energy": "The 4 functionals span 0.66 eV (71% of r²SCAN+rVV10's value), and agree on the sign.", "top_over_the_free_atom": "The 4 functionals span 1.26 eV (332% of r²SCAN+rVV10's value), and differ in sign."}, "landing_from_above": {"height_A": 1.54, "nearest_neighbours_A": {"H": [1.85], "B": [2.05]}, "guest_hirshfeld_moment_muB": 2.72, "guest_bader_charge_e": 0.16, "largest_move_of_a_sheet_atom_A": 0.74, "cell_moment_muB": {"r²SCAN+rVV10": 3.0, "HSE06+rVV10": 3.0, "rev-vdW-DF2": 3.0, "RPBE": 3.0}, "highest_filled_and_lowest_empty_level_from_the_upper_vacuum_eV": {"r²SCAN+rVV10": [-4.07, -2.42], "HSE06+rVV10": [-4.08, -2.19]}}, "top_of_the_path": {"height_A": 0.36, "nearest_neighbours_A": {"H": [1.62, 1.69, 1.76], "N": [2.07]}, "guest_hirshfeld_moment_muB": 1.28, "guest_bader_charge_e": 0.29, "largest_move_of_a_sheet_atom_A": 1.17, "cell_moment_muB": {"r²SCAN+rVV10": 1.0, "HSE06+rVV10": 1.0, "rev-vdW-DF2": 1.0, "RPBE": 1.0}, "highest_filled_and_lowest_empty_level_from_the_upper_vacuum_eV": {"r²SCAN+rVV10": [-3.12, -2.21], "HSE06+rVV10": [-3.2, -1.96]}, "energy_of_bending_the_sheet_alone_eV": 0.95}, "path": {"about": "From above to below, in r²SCAN+rVV10. Energies count from the landing from above, and the images' include the smearing's entropy.", "steps": [{"minimum_eV": 0.0, "height_A": 1.54, "nearest_neighbours_A": {"H": [1.85], "B": [2.05]}}, {"hop": "climbed", "top_eV": 0.55, "images_height_A": [1.54, 1.23, 0.43, 0.36, 0.47, 0.55, 0.57, 0.6], "images_eV": [0.0, 0.03, 0.22, 0.55, 0.15, 0.17, 0.3, 0.13], "images_cell_moment_muB": [3.0, 3.0, 1.0, 1.0, 1.0, 1.0, 1.0, 1.0], "its_dips_relaxed": [{"minimum_eV": 0.13, "height_A": 0.6, "nearest_neighbours_A": {"H": [1.54], "B": [1.97], "N": [2.12]}}]}, {"minimum_eV": 0.13, "height_A": 0.6, "nearest_neighbours_A": {"H": [1.54], "B": [1.96], "N": [2.12]}}, {"hop": "climbed", "top_eV": 0.43, "images_height_A": [0.6, 0.63, 0.53, 0.05, -0.49, -1.16, -1.15, -1.55], "images_eV": [0.13, 0.13, 0.17, 0.43, 0.28, 0.09, 0.04, 0.0], "images_cell_moment_muB": [1.0, 1.0, 1.0, 1.0, 3.0, 3.0, 3.0, 3.0]}, {"minimum_eV": 0.0, "height_A": -1.54, "nearest_neighbours_A": {"H": [1.85], "B": [2.05]}}], "crosses_this_far_from_the_axis_A": 0.9}, "structures": {"about": "Cartesian positions in Å, from r²SCAN+rVV10, of the guest and of 24 of the sheet's atoms about its way.", "cell": [[14.996, 0.0, 0.0], [-7.498, 12.987, 0.0], [0.0, 0.0, 14.0]], "empty": ["B -1.25 3.62 0.00", "N 0.00 2.95 0.00", "B 2.51 -2.89 0.01", "N 2.56 -1.48 0.01", "B 2.53 1.46 0.01", "N 3.75 0.73 0.01", "B 1.25 3.62 0.00", "N 2.51 2.89 0.01", "B 3.76 -0.72 0.01", "N -3.75 0.73 -0.01", "B -2.51 -2.89 -0.01", "N -1.25 -3.62 -0.01", "B -3.76 -0.72 -0.01", "N -2.56 -1.48 -0.02", "B -2.53 1.46 -0.01", "N -2.51 2.89 0.00", "B 0.00 -2.92 0.00", "N 1.25 -3.62 0.00", "H 0.00 -1.73 -0.01", "H -1.69 -0.97 -0.02", "H -1.50 0.86 -0.01", "H 0.00 1.95 0.01", "H 1.50 0.86 0.01", "H 1.69 -0.97 0.02"], "landing_from_above": ["Co -1.05 -1.75 1.38", "B -1.25 3.61 -0.03", "N 0.00 2.94 0.04", "B 2.51 -2.89 0.17", "N 2.56 -1.48 0.30", "B 2.53 1.46 0.22", "N 3.76 0.73 0.22", "B 1.25 3.61 0.08", "N 2.51 2.88 0.14", "B 3.76 -0.73 0.23", "N -3.76 0.73 -0.23", "B -2.52 -2.91 -0.27", "N -1.26 -3.62 -0.17", "B -3.77 -0.72 -0.25", "N -2.56 -1.48 -0.40", "B -2.53 1.46 -0.23", "N -2.51 2.88 -0.11", "B 0.00 -2.91 0.05", "N 1.26 -3.61 0.09", "H 0.00 -1.68 -0.14", "H -1.75 -0.99 -0.75", "H -1.50 0.87 -0.33", "H 0.00 1.94 0.07", "H 1.50 0.86 0.28", "H 1.70 -0.98 0.39"], "top_of_the_path": ["Co -0.85 -0.59 0.16", "B -1.24 3.60 0.06", "N 0.02 2.94 0.02", "B 2.50 -2.87 0.06", "N 2.56 -1.46 0.14", "B 2.54 1.47 0.24", "N 3.77 0.73 0.18", "B 1.26 3.61 0.09", "N 2.52 2.89 0.13", "B 3.77 -0.72 0.16", "N -3.74 0.70 -0.07", "B -2.53 -2.91 -0.32", "N -1.26 -3.59 -0.27", "B -3.79 -0.74 -0.21", "N -2.60 -1.48 -0.50", "B -2.50 1.40 0.12", "N -2.48 2.84 0.05", "B -0.03 -2.86 -0.18", "N 1.22 -3.57 -0.03", "H 0.10 -1.65 -0.60", "H -1.92 -1.00 -1.17", "H -1.52 0.86 0.71", "H 0.02 1.93 -0.08", "H 1.51 0.88 0.39", "H 1.69 -0.95 0.10"]}, "run_times": ["relaxation with r²SCAN+rVV10 in our DFT code (2 atoms): 4 s on 8 vCPUs (AMD EPYC).", "starting structures, relaxed by the learned potential PET-MAD-S 1.6 (72 atoms): 82 s on 4 vCPUs (AMD EPYC).", "r²SCAN+rVV10 relaxations in our DFT code, with searches for lower electronic states, 12 runs (72 to 73 atoms): 33 to 524 s each on 16 vCPUs (AMD EPYC, Intel Xeon).", "a search for resting places and paths, by the learned potential PET-MAD-S 1.6 (73 atoms): 352 s on 8 vCPUs (AMD EPYC).", "r²SCAN+rVV10 climbing elastic band in our DFT code, with a search for lower electronic states at its top, 2 runs (73 atoms): 996 to 1,492 s each on 16 vCPUs (AMD EPYC).", "single points in our DFT code, with searches for lower electronic states, by r²SCAN+rVV10, rev-vdW-DF2, RPBE, 4 runs (1 to 73 atoms): 76 to 174 s each on 16 vCPUs (AMD EPYC).", "HSE06+rVV10 single point in our DFT code, started from r²SCAN+rVV10's, with searches for lower electronic states, 4 runs (1 to 73 atoms): 22 to 36 s each on one H200.", "single points in our DFT code, with searches for lower electronic states, by r²SCAN+rVV10 (72 atoms): 33 s on 16 vCPUs (AMD EPYC).", "r²SCAN+rVV10 relaxation of the solid metal in our DFT code (2 atoms): 12 s on 8 vCPUs (AMD EPYC)."]}